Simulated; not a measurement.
{"formula": "TaRh3", "space_group": "Pm-3m", "property": "surface energy and work function", "of": {"face": "(1 0 0)", "terminations": ["TaRh, with 2 Rh at 1.93 Å beneath it as cut", "2 Rh, with TaRh at 1.93 Å beneath it as cut"]}, "method": {"name": "r²SCAN on a slab", "program": "dft", "known_error": "In our r²SCAN tests, work functions were 0.2 eV too low on average and up to 0.7 (37 faces of 16 crystals), and five elements' mean surface energies within 21% of measurement; compounds' are untested."}, "notes": ["The surface stress is rough: in our test on one face of a metal, it went from 0.8 to 1.9 N/m with the mesh and the thickness.", "The cut breaks 26.8 Rh–Rh (2.73 Å) and 26.8 Ta–Rh (2.73 Å) bonds per nm², for the two new faces together.", "The slab's two sides differ, so its energy and stress are their means, and any pair of numbers is in the order of the terminations.", "The slab is bare and stoichiometric. A learned potential (PET-OMat) chose its cut and starting positions, from which r²SCAN relaxed it, with its middle held. A reconstruction may have been missed, and no other thickness was tried.", "The values leave out spin–orbit coupling."], "structure": {"cell": {"a": 3.864}, "sites": [["Ta", "1a", 0, 0, 0], ["Rh", "3c", 0, 0.5, 0.5]], "relaxed_in": "r²SCAN", "starting_structure": "a measured one from the Crystallography Open Database", "slab": {"atoms": 16, "thickness_A": 15.5, "surface_cell": {"a": 3.86, "b": 3.86, "gamma": 90.0}}}, "values": {"mean_surface_energy_J_per_m2": 2.91, "work_function_eV": [4.79, 4.5], "mean_tensile_surface_stress_averaged_over_directions_N_per_m": 2.2, "outer_atoms_move_out_from_slab_middle_A": [{"Ta": -0.14, "Rh": 0.05}, {"Rh": -0.1}]}, "ground_state": {"method": "r²SCAN", "program": "dft", "energy_above_hull_meV_per_atom": 0, "magnetic_order": "none"}, "notes_on_the_results": {"notes": ["Another cut of this face gives 3.06 J/m²."]}, "run_times": {"this_property": ["The learned potential PET-OMat, first guess at the structure, which DFT may not use (4 atoms): 10 s on 4 vCPUs (AMD EPYC).", "The learned potential PET-OMat, screening and relaxations of candidate slabs, 3 runs (at most 112 atoms): from 22 s (1 face) to 73 s (8 faces) on 16 vCPUs (AMD EPYC), summing to 2.0 min.", "r²SCAN relaxation in a fixed cell, 5 runs (cell with vacuum): from 49 s (28 atoms, 49 k-points, 4 steps) to 3.0 min (48 atoms, 35 k-points, 4 steps) on 16 vCPUs, summing to 11 min.", "r²SCAN single point, 4 runs (cell with vacuum): from 18 s (28 atoms, 100 k-points) to 1.8 min (48 atoms, 70 k-points) on 16 vCPUs (AMD EPYC), summing to 4.1 min.", "r²SCAN single point, 6 runs: from 7 s (4 atoms, 3,000 k-points) to 45 s (8 atoms, 1,680 k-points) on 4 vCPUs (AMD EPYC), summing to 2.2 min.", "Together these used 4.7 vCPU-hours.", "These runs were for 5 cuts of its faces together."]}}